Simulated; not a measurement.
{"formula": "Cu2ZnHfS4", "space_group": "I-42m", "property": "spin–orbit splittings at the band edges", "method": {"name": "r²SCAN with spin–orbit coupling", "program": "dft", "known_error": "In our tests on 11 semiconductors with no atom heavier than tellurium, r²SCAN's split-off energies were typically 5% under the measured ones (in Carrier and Wei, arXiv:cond-mat/0403409), while its gaps are usually too narrow, and its spin splittings have had only one test against measurement (Sakano et al., arXiv:1205.3005)."}, "notes": ["The bands, and so the gap, were made self-consistent with spin–orbit coupling, with no atom moved.", "Coordinates of k are in the reciprocal axes of the conventional cell.", "The remaining notes are on the crystal's structure and ground state.", "r²SCAN puts Cu's and Ag's filled d levels too high, so such a compound's gap is typically 0.6 to 1.1 eV too narrow, and can close."], "structure": {"cell": {"a": 5.451, "c": 10.617}, "sites": [["Cu", "4d", 0, 0.5, 0.25], ["Zn", "2a", 0, 0, 0], ["Hf", "2b", 0, 0, 0.5], ["S", "8i", 0.2445, 0.2445, 0.1306]], "relaxed_in": "r²SCAN", "starting_structure": "a calculated one from the Alexandria database"}, "values": {"r²SCAN_gap_without_the_coupling_eV": 1.47, "r²SCAN_gap_with_the_coupling_eV": 1.42, "valence_top_at": "zone-boundary point k = (0, 0, 1)", "conduction_bottom_at": "zone-boundary point k = (0, 0, 1)", "valence_spin_splitting_meV": 0, "valence_spin_splitting_coefficient_α_eV_Å": "under 0.05", "conduction_spin_splitting_meV": 0, "conduction_spin_splitting_coefficient_α_eV_Å": 0.15}, "ground_state": {"method": "r²SCAN", "program": "dft", "energy_above_hull_meV_per_atom": 69, "magnetic_order": "none"}, "notes_on_the_results": {"notes": ["Without the coupling, neither edge is a threefold level that lies clear of the other bands, so no split-off energy is given.", "Spins at the valence edge: the band's two branches lie within 1 meV of each other. Near the zone-boundary point k = (0, 0, 1) they have no splitting that is linear in k, or one with a coefficient under 0.05 eV Å. The fit gives about 0.017, which is too small to be resolved here.", "Spins at the conduction edge: the band's two branches lie within 1 meV of each other. Near the zone-boundary point k = (0, 0, 1) they part by 2αk, with a linear coefficient α of 0.15 eV Å across [0 0 1] and next to nothing along it. The spins turn the opposite way to k as k goes round the point, in Dresselhaus's pattern. Their component along any one axis makes up at most 50% of their squared length, with each direction of k weighted by its splitting squared. Rashba's pattern makes up 0% of the spins' squared length, with the same weights."]}, "run_times": {"this_property": ["r²SCAN+SOC single point with band energies (8 atoms, 75 k-points, with a search for the band edges over many further k-points): 21 s on 16 vCPUs (AMD EPYC)."]}}